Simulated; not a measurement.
{"property": "adsorption energy", "adsorbate": "NH3", "adsorbate_name": "ammonia", "adsorbate_formula": "H3N", "surface": "bare TaC(100)", "series": ["Adsorption of the hydrides of C, N, O and F on bare TaC(100), changing the element", "Adsorption of NHx on bare TaC(100), changing the number of H", "Adsorption of NH3 on the bare (100) faces of cubic nitrides and carbides, changing the compound"], "definition": "The energy of the slab with one adsorbate, less those of the relaxed clean slab and the free adsorbate, so that a negative one means binding. It has no zero-point, thermal or spin–orbit term.", "method": "Plane-wave PAW DFT, with a dipole correction and Gaussian smearing of 0.2 eV, extrapolated to none. r²SCAN+rVV10 relaxed the slabs at a cutoff of 570 eV with a shifted 3×3 mesh, and their energies are single points with a shifted 4×4 mesh. rev-vdW-DF2, vdW-DF2 and RPBE each relaxed the lowest structure and its references again, with no search of its own (so a looser form may be lower in it) and with the slab scaled to its own lattice, at 510 eV (570 for vdW-DF2). The free adsorbate is in a box, at Γ with 0.01 eV of smearing. The DFT code's cutoffs are the middle of a smooth edge, and its single points have its search for lower electronic states. The slab's runs have no spin.", "slab": "The slab was cut from the bulk crystal, with 4 atomic layers. The lowest 2 are held at the bulk's places. Its cell has 52 Ta and 52 C, and one adsorbate on one side, which is 0.78 per nm².", "search": "The learned potential PET-MAD with D3 and another learned potential proposed poses from 208 starts and 48 further moves. DFT took a few steps in 3 trials, and went on to relax 2. The search was for the whole molecule, and didn't look for its reactions, whose products may lie much lower. Starts were put in contact, so a barrier may lie between the gas and a structure here.", "known_errors": "Against 5 measured energies of small molecules on RuO₂, IrO₂ and TiN, r²SCAN+rVV10 failed our check. It missed them by 0.47 eV on average (41% of their mean), mostly binding too strongly. The other methods' errors in the energies were 31% in rev-vdW-DF2, 17% in vdW-DF2 and 36% in RPBE. Against the RPA on its own structures, on Cu, Ru, Mo and TiN, r²SCAN+rVV10 bound molecules more strongly by 0.42 eV on average (44%, in 38 cases), and atoms and radicals by 0.45 eV (12%, in 17). rev-vdW-DF2 did so by 21% and 13%. In 70 random cases, two searches that were at least as thorough as this one differed by over 0.05 eV in five (by up to 1.2 eV, or about 50%), and in a sixth only one of them found a minimum with the molecule whole. So a lower structure is missed in a few per cent or more. In 25 cases, 1.3 to 2 times the area moved the energy by 0.02 eV on average (1%), and 0.19 at most. On ten metallic faces two more held layers moved CO's and O's energies by 0.06 eV on average (2%), and by 0.13 at most.", "adsorption_energy_eV": {"r²SCAN+rVV10": -1.24, "rev-vdW-DF2": -1.15, "vdW-DF2": -0.97, "RPBE": -0.67}, "agreement": "The 4 functionals agree on the sign. They span 0.57 eV, or 46% of r²SCAN+rVV10's value.", "log10_of_the_desorption_rate_per_s": {"about": "Only an estimate, which takes the binding energy for the barrier. Its prefactor of 1e15 per second is assumed, and could be off by two or three powers of ten. Each 0.1 eV of error in the energy is about another, and r²SCAN+rVV10 mostly binds too strongly, so the true rate is probably higher, and may lie outside the range. A reaction may come first.", "150 °C": {"r²SCAN+rVV10": 0, "range_over_the_functionals": [0, 7]}, "300 °C": {"r²SCAN+rVV10": 4, "range_over_the_functionals": [4, 9]}}, "in_r²SCAN+rVV10": {"geometry": {"about": "A bond here is a distance within 0.4 Å of the sum of two covalent radii, or 0.3 Å with H.", "binding": "Its N is bonded to 1 Ta of the surface.", "bonds_to_the_surface": {"adsorbate N (which had bonds to 3 H) to surface Ta (which had 5 C among its neighbours)": {"ang": [2.33], "bond_index_ICOBI": [0.37]}}, "height_of_its_lowest_N_over_the_outermost_C_and_Ta_ang": 2.31, "its_most_changed_bonds_free_and_adsorbed_ang": {"N–H": [[1.013, 1.015], [1.013, 1.015], [1.013, 1.014]]}, "angles_free_and_adsorbed_deg": {"at its bonded N": [[106.4, 106.5, 106.5], [108.2, 108.4, 108.5]]}, "largest_move_in_the_slab_but_for_H_ang": {"Ta": 0.08}, "shortest_distance_to_its_periodic_images_ang": 9.71}, "parts_of_the_energy_eV": {"straining_the_slab": 0.1, "straining_the_adsorbate": 0.01, "joining_the_two_in_those_shapes": -1.35}, "rVV10's_term_within_the_whole_eV": -0.17, "bader_charges_e": {"net_on_the_adsorbate's_atoms": 0.06, "at_its_closest_bonds_before_and_after": {"adsorbate N (which had bonds to 3 H)": [-1.05, -1.14], "surface Ta (which had 5 C among its neighbours)": [1.98, 2.08]}}, "dipole_of_the_free_adsorbate_debye": 1.5, "work_function_clean_and_covered_eV": [3.62, 3.02], "d_band_centre_of_the_clean_site_from_the_fermi_level_eV": {"Ta": 0.38}, "vibrations": {"about": "Harmonic and unscaled. The slab is fixed. Modes against the surface are rough, and those under 100 cm⁻¹ aren't listed.", "free_per_cm": [3594, 3594, 3467, 1668, 1667, 1039], "adsorbed_per_cm": [3563, 3558, 3435, 1641, 1628, 1179, 578, 575, 337, 131, 127], "change_of_zero_point_energy_on_adsorption_eV": 0.11}, "structure": {"about": "In Å, from the slab's nearest atom, with z along the outward normal.", "cell_ang": [[11.354, 0.0, 0.0], [0.0, 11.354, 0.0], [0.0, 0.0, 24.0]], "adsorbate": ["N -0.03 0.02 2.33", "H 0.01 0.98 2.66", "H -0.89 -0.40 2.67", "H 0.76 -0.49 2.72"], "nearest_atoms_of_the_slab": ["Ta 0.00 0.00 0.00", "C -0.44 2.20 0.10", "C -2.20 -0.44 0.10", "C 2.19 0.44 0.11", "C 0.44 -2.19 0.11", "Ta 2.63 -1.75 -0.08", "Ta -1.76 -2.63 -0.08", "Ta 1.75 2.63 -0.08", "Ta -2.63 1.76 -0.08", "Ta -0.87 4.37 -0.08"]}}, "as_the_other_functionals_relaxed_it": {"rev-vdW-DF2": {"lattice_longer_by_percent": 0.2, "bond_from_its_N_to_Ta_ang": 2.34}, "vdW-DF2": {"lattice_longer_by_percent": 2.3, "bond_from_its_N_to_Ta_ang": 2.4}, "RPBE": {"lattice_longer_by_percent": 0.9, "bond_from_its_N_to_Ta_ang": 2.4}}, "orbital_levels_from_the_vacuum_eV": {"about": "An empty level within 1.2 eV of the vacuum is left out.", "r²SCAN+rVV10": {"free_adsorbate": {"highest_filled": -6.49}}}, "runs_below": "They are those on the slab with its adsorbate, and any that ran out of memory. The references' had like inputs, and are left out with their warnings. The first steps were stopped after six on purpose, which the DFT code can call a failure.", "run_times": ["run in the DFT code that needed more memory, 8 runs: 148 to 839 s each on 8 vCPUs (AMD EPYC, Intel Xeon).", "relaxations with a learned potential, and not DFT (108 atoms): 25 s on one shared H100.", "search for poses with the learned potential PET-MAD-S 1.6.0 and D3 (108 atoms): 696 s on 16 vCPUs (AMD EPYC).", "r²SCAN+rVV10 first steps from several poses in the DFT code (108 atoms): 2,417 s on 16 vCPUs (AMD EPYC).", "r²SCAN+rVV10 relaxation (108 atoms): 200 s on 16 vCPUs (AMD EPYC).", "r²SCAN+rVV10 forces at displaced structures, for vibrations, in the DFT code (108 atoms): 4,867 s on 16 vCPUs (AMD EPYC).", "run in the DFT code that needed more memory, 2 runs: 706 to 882 s each on 16 vCPUs (AMD EPYC).", "r²SCAN+rVV10 single point (108 atoms): 677 s on 32 vCPUs (AMD EPYC).", "r²SCAN+rVV10 single point (108 atoms): 643 s on 16 vCPUs (AMD EPYC).", "rev-vdW-DF2 relaxation (108 atoms): 562 s on 16 vCPUs (AMD EPYC).", "rev-vdW-DF2 single point (108 atoms): 205 s on 16 vCPUs (AMD EPYC).", "vdW-DF2 relaxation (108 atoms): 705 s on 16 vCPUs (AMD EPYC).", "vdW-DF2 single point (108 atoms): 257 s on 16 vCPUs (AMD EPYC).", "RPBE relaxation (108 atoms): 1,130 s on 8 vCPUs (AMD EPYC).", "RPBE single point (108 atoms): 181 s on 16 vCPUs (AMD EPYC)."]}